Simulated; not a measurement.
{"material": "La(111) on TiSi-ended Ti₅Si₃(0001) (Mn₅Si₃ structure)", "family": "metal films on silicides and a germanide", "design": {"metal": "La(111)", "substrate": "Ti5Si3(0001):TiSi"}, "interface": "La(111) on TiSi-ended Ti₅Si₃(0001) (Mn₅Si₃ structure)", "metal_structure": "fcc", "model": "A clean film on a clean face, at 0 K. It is strained to a common cell with at least six of its atoms to a layer, and never to a smaller one or a multiple of that, even where the two lattices match, so it usually meets the face at many different sites. The work of adhesion is the work to part them, or twice the metal's surface energy if that is less. The contact angle follows from it by the Young–Dupré equation.", "method": "r²SCAN+rVV10 with PAW at 450 eV, in the DFT code. The learned potential PET-MAD searched for the face's reconstruction and the film's placing, and DFT relaxed the lowest that it found, with the ceramic's lower half held and the film's outer layers rigid. There is no dipole correction. Each material's crystal and surface energy, and an insulator's band edges, were calculated once beforehand, and aren't among this design's timed runs.", "check_against_measurements": {"summary": "No measurement of wetting was found for these crystals, so the values are unchecked. On insulating oxides and halides, the same method's changes were 0.73 J/m² off, against 0.84 for predicting none.", "properties": {}}, "known_limit": "The work to part is the strained film's, while the metal's surface energy is the unstrained one. The contact angle, the cap on the work of adhesion and any interface energy therefore mix the two, and may be biased where the strain changes the film's area by over 5%, as it does in this cell. The size of that bias wasn't calculated.", "warnings": ["This face's ending names its highest atoms, or an ionic crystal's highest cation, which needn't make up its whole outer plane."], "caution": "Some of these results are doubtful; see the notes after them.", "work_of_adhesion_J_per_m2": 1.7, "work_to_part_J_per_m2": 2.59, "work_to_part_before_sides_relax_J_per_m2": 3.0, "work_to_part_by_PET_MAD_J_per_m2": 2.39, "given_back_as_sides_relax_J_per_m2": {"film": 0.32, "ceramic": 0.09}, "contact_angle_degrees": 0, "metal_surface_energy_J_per_m2": 0.85, "ceramic_surface_energy_mean_of_both_faces_J_per_m2": 2.35, "first_layer_above_highest_ceramic_atom_angstrom": 2.3, "first_layer_to_nearest_ceramic_atom": {"La–Ti": {"least_angstrom": 2.93, "mean_angstrom": 3.3, "film_atoms": 13, "film_atoms_near_the_least": 4, "near_means_within_angstrom": 0.35}, "La–Si": {"least_angstrom": 2.97, "mean_angstrom": 3.13, "film_atoms": 13, "film_atoms_near_the_least": 11, "near_means_within_angstrom": 0.35}}, "in_the_top_angstrom_of_a_cell_of_the_bare_face": "3 Si and 3 Ti", "area_angstrom2": 143.5, "film_principal_strains": [-0.0347, -0.0347], "angle_as_laid_between_film_shortest_in_plane_bond_and_face_shortest_repeat_degrees": 16.1, "k_mesh": [3, 3, 1], "crystals": ["Ti₅Si₃ is indexed in P63/mcm, with a = 7.432 Å, c = 5.100 Å, as DFT relaxed it. It started from the Crystallography Open Database's entry 1541130, which PET-MAD relaxed first."], "structure_relaxed_by_PET_MAD": {"cell_angstrom": [[0.0, 12.872, 0.0], [-11.148, 6.436, 0.0], [0.0, 0.0, 31.877]], "elements": ["Ti", "Ti", "Ti", "Ti", "Ti", "Ti", "Ti", "Ti", "Ti", "Si", "Si", "Si", "Si", "Si", "Si", "Si", "Si", "Si", "Ti", "Ti", "Ti", "Ti", "Ti", "Ti", "Ti", "Ti", "Ti", "Ti", "Ti", "Ti", "Ti", "Ti", "Ti", "Si", "Si", "Si", "Si", "Si", "Si", "Si", "Si", "Si", "Ti", "Ti", "Ti", "Ti", "Ti", "Ti", "Ti", "Ti", "Ti", "Ti", "Ti", "Ti", "Ti", "Ti", "Ti", "Si", "Si", "Si", "Si", "Si", "Si", "Si", "Si", "Si", "Ti", "Ti", "Ti", "Ti", "Ti", "Ti", "Ti", "Ti", "Ti", "Ti", "Ti", "Ti", "Ti", "Ti", "Ti", "Si", "Si", "Si", "Si", "Si", "Si", "Si", "Si", "Si", "Ti", "Ti", "Ti", "Ti", "Ti", "Ti", "La", "La", "La", "La", "La", "La", "La", "La", "La", "La", "La", "La", "La", "La", "La", "La", "La", "La", "La", "La", "La", "La", "La", "La", "La", "La", "La", "La", "La", "La", "La", "La", "La", "La", "La", "La", "La", "La", "La", "La", "La", "La", "La", "La", "La", "La", "La", "La", "La", "La", "La", "La"], "positions_angstrom": [[-1.969, 6.417, 14.314], [-9.353, 6.4, 14.338], [-5.628, 12.846, 14.385], [-0.888, 1.53, 14.206], [-8.325, 14.43, 14.43], [-4.598, 7.981, 14.186], [-8.328, 11.3, 14.388], [-4.595, 4.884, 14.314], [-0.863, 11.289, 14.351], [-10.396, 12.846, 14.555], [-6.638, 6.475, 14.429], [-2.895, 12.837, 14.412], [-2.238, 3.862, 14.487], [-9.63, 16.735, 14.47], [-5.946, 10.275, 14.601], [-9.694, 8.946, 14.417], [-5.933, 15.411, 14.542], [-2.291, 9.011, 14.366], [-11.155, 10.724, 13.26], [-7.388, 4.285, 13.279], [-3.776, 10.725, 13.249], [-3.711, 2.129, 13.25], [-11.143, 14.99, 13.324], [-7.412, 8.606, 13.254], [-9.296, 12.875, 11.943], [-5.569, 6.436, 11.876], [-1.858, 12.865, 11.862], [-2.786, 4.824, 11.896], [-10.221, 17.697, 11.911], [-6.509, 11.264, 11.916], [-10.219, 8.042, 11.861], [-6.503, 14.482, 11.933], [-2.805, 8.031, 11.859], [-0.796, 6.438, 11.895], [-8.218, 6.431, 11.906], [-4.516, 12.87, 11.908], [-1.467, 2.536, 11.845], [-8.893, 15.402, 11.951], [-5.191, 8.975, 11.821], [-8.898, 10.343, 11.919], [-5.171, 3.9, 11.882], [-1.467, 10.32, 11.93], [-3.725, 2.139, 10.596], [0.009, 8.583, 10.617], [-7.45, 8.584, 10.596], [0.005, 4.298, 10.6], [-7.439, 4.28, 10.61], [-3.71, 10.736, 10.595], [-1.859, 6.436, 9.332], [-9.29, 6.436, 9.332], [-5.575, 12.872, 9.332], [-0.929, 1.608, 9.332], [-8.36, 14.48, 9.332], [-4.644, 8.044, 9.332], [-8.36, 11.264, 9.332], [-4.644, 4.828, 9.332], [-0.929, 11.264, 9.332], [-10.346, 12.872, 9.332], [-6.63, 6.436, 9.332], [-2.915, 12.872, 9.332], [-2.259, 3.912, 9.332], [-9.69, 16.784, 9.332], [-5.974, 10.348, 9.332], [-9.69, 8.96, 9.332], [-5.974, 15.396, 9.332], [-2.259, 8.96, 9.332], [-0.0, 4.291, 8.001], [-7.432, 4.291, 8.001], [-3.716, 10.727, 8.001], [-3.715, 2.145, 8.001], [-11.147, 15.017, 8.001], [-7.431, 8.581, 8.001], [-9.306, 12.872, 6.938], [-5.59, 6.436, 6.938], [-1.874, 12.872, 6.938], [-2.779, 4.813, 6.937], [-10.21, 17.685, 6.937], [-6.494, 11.249, 6.937], [-10.21, 8.06, 6.937], [-6.494, 14.496, 6.937], [-2.778, 8.06, 6.937], [-0.793, 6.436, 6.653], [-8.224, 6.436, 6.653], [-4.509, 12.872, 6.653], [-1.461, 2.531, 6.653], [-8.893, 15.404, 6.653], [-5.177, 8.968, 6.653], [-8.893, 10.341, 6.656], [-5.178, 3.904, 6.656], [-1.462, 10.341, 6.656], [-3.717, 2.146, 5.5], [-0.001, 8.582, 5.5], [-7.433, 8.582, 5.5], [-11.147, 10.727, 5.5], [-7.431, 4.291, 5.5], [-3.715, 10.727, 5.5], [-7.677, 21.299, 16.56], [-9.333, 26.129, 17.55], [-10.226, 17.154, 17.466], [-11.943, 27.469, 16.751], [-11.516, 19.942, 16.951], [-14.623, 17.256, 16.586], [-4.528, 20.387, 17.064], [-11.07, 23.45, 16.57], [-14.74, 21.26, 16.5], [-6.621, 11.238, 17.497], [-14.104, 24.186, 17.413], [-6.441, 14.666, 17.633], [-7.177, 17.413, 16.572], [-5.973, 22.24, 20.178], [-7.144, 12.845, 20.603], [-8.09, 16.558, 20.38], [-10.38, 14.302, 20.287], [-9.002, 20.12, 19.874], [-11.817, 17.672, 20.2], [-13.978, 28.017, 19.99], [-9.622, 23.23, 20.001], [-12.372, 21.362, 20.023], [-14.97, 18.9, 19.943], [-13.019, 24.935, 20.193], [-4.42, 15.779, 20.334], [-5.65, 18.9, 20.011], [-4.393, 10.344, 23.357], [-5.25, 13.81, 23.357], [-6.108, 17.275, 23.357], [-8.68, 14.8, 23.357], [-6.966, 20.741, 23.357], [-9.538, 18.265, 23.357], [-12.111, 15.79, 23.357], [-7.823, 24.206, 23.357], [-10.396, 21.731, 23.357], [-12.968, 19.256, 23.357], [-11.253, 25.196, 23.357], [-13.826, 22.721, 23.357], [-14.683, 26.187, 23.357], [-8.395, 22.226, 26.377], [-9.252, 25.692, 26.377], [-10.11, 16.285, 26.377], [-12.682, 26.682, 26.377], [-10.967, 19.75, 26.377], [-13.54, 17.275, 26.377], [-4.965, 21.236, 26.377], [-11.825, 23.216, 26.377], [-14.397, 20.741, 26.377], [-5.822, 11.829, 26.377], [-15.255, 24.206, 26.377], [-6.68, 15.295, 26.377], [-7.537, 18.76, 26.377]]}, "structure_relaxed_by_DFT": {"cell_angstrom": [[0.0, 12.872, 0.0], [-11.148, 6.436, 0.0], [0.0, 0.0, 31.877]], "elements": ["Ti", "Ti", "Ti", "Ti", "Ti", "Ti", "Ti", "Ti", "Ti", "Si", "Si", "Si", "Si", "Si", "Si", "Si", "Si", "Si", "Ti", "Ti", "Ti", "Ti", "Ti", "Ti", "Ti", "Ti", "Ti", "Ti", "Ti", "Ti", "Ti", "Ti", "Ti", "Si", "Si", "Si", "Si", "Si", "Si", "Si", "Si", "Si", "Ti", "Ti", "Ti", "Ti", "Ti", "Ti", "Ti", "Ti", "Ti", "Ti", "Ti", "Ti", "Ti", "Ti", "Ti", "Si", "Si", "Si", "Si", "Si", "Si", "Si", "Si", "Si", "Ti", "Ti", "Ti", "Ti", "Ti", "Ti", "Ti", "Ti", "Ti", "Ti", "Ti", "Ti", "Ti", "Ti", "Ti", "Si", "Si", "Si", "Si", "Si", "Si", "Si", "Si", "Si", "Ti", "Ti", "Ti", "Ti", "Ti", "Ti", "La", "La", "La", "La", "La", "La", "La", "La", "La", "La", "La", "La", "La", "La", "La", "La", "La", "La", "La", "La", "La", "La", "La", "La", "La", "La", "La", "La", "La", "La", "La", "La", "La", "La", "La", "La", "La", "La", "La", "La", "La", "La", "La", "La", "La", "La", "La", "La", "La", "La", "La", "La"], "positions_angstrom": [[-1.971, 6.447, 14.256], [-9.351, 6.407, 14.302], [-5.603, 12.85, 14.37], [-0.904, 1.567, 14.15], [-8.311, 14.445, 14.353], [-4.572, 7.987, 14.166], [-8.352, 11.268, 14.36], [-4.617, 4.858, 14.272], [-0.841, 11.319, 14.311], [-10.387, 12.841, 14.534], [-6.63, 6.472, 14.407], [-2.906, 12.854, 14.327], [-2.233, 3.907, 14.464], [-9.607, 16.752, 14.395], [-5.952, 10.288, 14.66], [-9.708, 8.968, 14.352], [-5.93, 15.4, 14.543], [-2.26, 9.047, 14.312], [-11.169, 10.749, 13.207], [-7.357, 4.275, 13.237], [-3.812, 10.718, 13.22], [-3.711, 2.173, 13.202], [-11.116, 14.98, 13.319], [-7.383, 8.626, 13.226], [-9.292, 12.878, 11.908], [-5.558, 6.439, 11.863], [-1.849, 12.87, 11.827], [-2.781, 4.836, 11.871], [-10.218, 17.703, 11.869], [-6.508, 11.27, 11.915], [-10.22, 8.039, 11.831], [-6.5, 14.484, 11.907], [-2.798, 8.031, 11.839], [-0.788, 6.448, 11.865], [-8.203, 6.436, 11.903], [-4.504, 12.876, 11.913], [-1.466, 2.546, 11.807], [-8.891, 15.412, 11.926], [-5.184, 8.972, 11.795], [-8.899, 10.338, 11.911], [-5.164, 3.908, 11.84], [-1.47, 10.313, 11.941], [-3.726, 2.135, 10.583], [0.01, 8.592, 10.614], [-7.448, 8.584, 10.592], [0.013, 4.303, 10.586], [-7.437, 4.286, 10.599], [-3.706, 10.741, 10.592], [-1.859, 6.436, 9.332], [-9.29, 6.436, 9.332], [-5.575, 12.872, 9.332], [-0.929, 1.608, 9.332], [-8.36, 14.48, 9.332], [-4.644, 8.044, 9.332], [-8.36, 11.264, 9.332], [-4.644, 4.828, 9.332], [-0.929, 11.264, 9.332], [-10.346, 12.872, 9.332], [-6.63, 6.436, 9.332], [-2.915, 12.872, 9.332], [-2.259, 3.912, 9.332], [-9.69, 16.784, 9.332], [-5.974, 10.348, 9.332], [-9.69, 8.96, 9.332], [-5.974, 15.396, 9.332], [-2.259, 8.96, 9.332], [-0.0, 4.291, 8.001], [-7.432, 4.291, 8.001], [-3.716, 10.727, 8.001], [-3.715, 2.145, 8.001], [-11.147, 15.017, 8.001], [-7.431, 8.581, 8.001], [-9.306, 12.872, 6.938], [-5.59, 6.436, 6.938], [-1.874, 12.872, 6.938], [-2.779, 4.813, 6.937], [-10.21, 17.685, 6.937], [-6.494, 11.249, 6.937], [-10.21, 8.06, 6.937], [-6.494, 14.496, 6.937], [-2.778, 8.06, 6.937], [-0.793, 6.436, 6.653], [-8.224, 6.436, 6.653], [-4.509, 12.872, 6.653], [-1.461, 2.531, 6.653], [-8.893, 15.404, 6.653], [-5.177, 8.968, 6.653], [-8.893, 10.341, 6.656], [-5.178, 3.904, 6.656], [-1.462, 10.341, 6.656], [-3.717, 2.146, 5.5], [-0.001, 8.582, 5.5], [-7.433, 8.582, 5.5], [-11.147, 10.727, 5.5], [-7.431, 4.291, 5.5], [-3.715, 10.727, 5.5], [-7.744, 21.263, 16.515], [-9.241, 26.29, 17.328], [-10.447, 17.055, 17.317], [-12.279, 27.208, 16.833], [-11.5, 19.929, 16.866], [-14.616, 17.318, 16.563], [-4.76, 20.484, 17.128], [-11.055, 23.504, 16.564], [-14.669, 21.308, 16.424], [-6.759, 11.184, 17.476], [-14.3, 24.261, 17.347], [-6.261, 14.625, 17.558], [-7.249, 17.382, 16.549], [-6.201, 22.368, 20.312], [-7.263, 13.145, 20.5], [-8.1, 16.477, 20.336], [-10.651, 14.148, 20.302], [-8.915, 20.063, 19.942], [-11.656, 17.555, 20.308], [-14.104, 27.973, 20.006], [-9.74, 23.476, 20.227], [-12.424, 21.118, 20.092], [-14.98, 18.684, 20.139], [-13.108, 24.546, 20.275], [-4.62, 15.779, 20.36], [-5.722, 18.959, 20.131], [-4.378, 10.214, 23.251], [-5.236, 13.68, 23.251], [-6.093, 17.145, 23.251], [-8.666, 14.67, 23.251], [-6.951, 20.611, 23.251], [-9.524, 18.136, 23.251], [-12.096, 15.66, 23.251], [-7.808, 24.076, 23.251], [-10.381, 21.601, 23.251], [-12.954, 19.126, 23.251], [-11.238, 25.067, 23.251], [-13.811, 22.591, 23.251], [-14.668, 26.057, 23.251], [-8.38, 22.096, 26.271], [-9.238, 25.562, 26.271], [-10.095, 16.155, 26.271], [-12.668, 26.552, 26.271], [-10.953, 19.621, 26.271], [-13.525, 17.145, 26.271], [-4.95, 21.106, 26.271], [-11.81, 23.086, 26.271], [-14.383, 20.611, 26.271], [-5.808, 11.699, 26.271], [-15.24, 24.076, 26.271], [-6.665, 15.165, 26.271], [-7.523, 18.631, 26.271]]}, "work_of_adhesion_is_capped": "The calculated work to part is larger than the metal's own work of cohesion, so the work of adhesion is the latter. The work to part is the interface's, and a margin of under about 0.1 J/m² doesn't settle which would break first.", "notes_on_the_results": {"warnings": ["The first layer's atoms have moved sideways against one another by 0.9 Å in rms, so that layer has turned or rearranged under the rest of the film, and the results are for that structure. In PET-MAD this placing takes 2.39 J/m² to part, against a median of 2.35 for all 16.", "The ceramic's top, from which the height is taken, is at its highest Si, and 0.23 Å above the bare face's. Of the atoms in its outer 1 Å, 3 of 9 Si have risen by 0.11 to 0.23 Å, 2 of 9 Ti have risen by 0.10 to 0.11 Å, 1 of 9 Si has sunk by 0.11 Å and 1 of 9 Ti has sunk by 0.11 Å. The rest have kept their heights within 0.1 Å."]}, "run_times": ["search of a film's placings with PET-MAD (148 atoms): 128 s on 16 vCPUs (AMD EPYC).", "r²SCAN+rVV10 relaxation of a slab (148 atoms): 1,729 s on 60 vCPUs (AMD EPYC).", "r²SCAN+rVV10 relaxation of a slab, 4 runs (52 to 96 atoms): 178 to 3,597 s each on 16 vCPUs (Intel Xeon)."]}